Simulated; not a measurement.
{"formula": "CsK2LaV2O8", "space_group": "P2_1/m", "property": "refractive index and optical absorption", "method": {"name": "r²SCAN by independent particles, moved to HSE06's gap, without excitons, local fields, phonons or spin–orbit coupling", "program": "dft", "known_error": "In our tests on 54 crystals with direct gaps over 1.2 eV, it missed the refractive index measured below the gap by 3% on average, while Abbe numbers were about a quarter too high, and absorption near the edge was often only half the measured."}, "notes": ["r²SCAN misplaces the f levels of La, so the transitions from or to them are unreliable.", "The onsets share the error of HSE06's gap. In our tests on 35 oxides of early transition metals to which it gave over 4 eV, HSE06's gap was always wider than the measured one, mostly an edge of absorption, by 1.0 eV on average.", "The remaining notes are on the crystal's structure and ground state.", "In a chromate or an alkali metal's vanadate, the gap in r²SCAN can be too wide, as four were by 15 to 23% in our tests."], "values": {"refractive_index_at_long_wavelengths": 1.86, "electronic_permittivity": 3.47, "refractive_index_at_589_nm": 1.9, "refractive_index_at_589_nm_by_polarisation": {"along b": 1.89, "at 39° from a": 1.9, "at 37° from c": 1.92}, "birefringence_at_long_wavelengths": 0.023, "birefringence_at_589_nm": 0.024, "abbe_number": 32, "onset_of_direct_absorption_at_1_per_μm_eV": 5.35, "onset_above_band_gap_eV": 0.02, "onset_of_direct_absorption_at_10_per_μm_eV": 5.46, "direct_absorption_at_589_nm_per_μm": 0, "efficiency_of_an_ideal_solar_cell_0.5_μm_thick_by_direct_absorption_percent": 0.0}, "structure": {"cell": {"a": 7.834, "b": 6.02, "c": 10.074, "beta": 91.5}, "sites": [["Cs", "2e", 0.1199, 0.25, 0.4058], ["K", "2e", 0.6932, 0.25, 0.0833], ["K", "2e", 0.994, 0.25, 0.8114], ["La", "2e", 0.4949, 0.25, 0.7119], ["V", "2e", 0.2598, 0.25, 0.0805], ["V", "2e", 0.685, 0.25, 0.4246], ["O", "2e", 0.0453, 0.25, 0.0858], ["O", "2e", 0.3214, 0.25, 0.9184], ["O", "2e", 0.4748, 0.25, 0.4551], ["O", "2e", 0.7779, 0.25, 0.5808], ["O", "4f", 0.2614, 0.5173, 0.6643], ["O", "4f", 0.3386, 0.014, 0.1582]], "relaxed_in": "r²SCAN", "starting_structure": "a calculated one from the Materials Project"}, "ground_state": {"method": "r²SCAN", "program": "dft", "energy_above_hull_meV_per_atom": 0, "magnetic_order": "none"}, "notes_on_the_results": {"notes": ["Every transition is moved up by 1.19 eV, which makes the least direct gap 5.35 eV, as in HSE06. The band gap in HSE06 is 5.33 eV, and without phonons nothing is absorbed between the two.", "The transition across r²SCAN's least direct gap, at Γ, is weak: its Kane energy 2|p|²/m is 0.28 eV, as a mean over polarisations. The first transition at that point whose mean Kane energy is 1 eV or more lies 0.21 eV higher.", "The polarisations' onsets lie close together: their spread, from where one reaches 1 per μm to where all do, is 0.04 eV.", "Up to 12 eV, the mean ε₂, smoothed by 0.1 eV, has peaks of 4.5 at 5.9 eV, 3.6 at 6.9 eV and 4.9 at 8.6 eV."]}, "run_times": {"this_property": ["HSE06 single point with band energies (28 atoms, 12 k-points, bands at 8 k-points): 62 s on 16 vCPUs (Intel Xeon).", "r²SCAN single point with independent-particle optics (28 atoms, 36 k-points, 18-point k-mesh for the optics, 252 bands, k·p interpolation between the k-points): 4.1 min on 4 vCPUs (Intel Xeon).", "r²SCAN single point with independent-particle optics (28 atoms, 36 k-points, 1 k-point for the optics, 97 empty bands): 10 s on 16 vCPUs (AMD EPYC).", "Together these used 36 vCPU-minutes."]}}